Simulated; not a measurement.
{"formula": "ZrCl2", "space_group": "R3m", "property": "effective masses", "method": {"name": "r²SCAN+rVV10 without spin–orbit coupling or phonons, as the bare bands' conductivity masses, averaged over each edge's carriers at 300 K", "program": "The DFT code and BoltzTraP2 26.3.1", "known_error": "In our tests against HSE06 with spin–orbit coupling, r²SCAN's mean masses were 8% off for the electrons of 12 semiconductors and 13% off for the holes of nine, which were mostly too light."}, "notes": ["A carrier's mass is the harmonic mean over directions.", "The distance to the next band is the least at one k-point, among the states within 0.1 eV of the edge.", "Values are capped at 50 mₑ. A heavier mass is only rough, and the interpolation's noise can make it far too light.", "Coordinates of k are in the reciprocal axes of the conventional cell."], "caution": "The crystal's structure or ground state is in some doubt; see the notes after the results.", "values": {"electron_mass_mₑ": 0.86, "electron_masses_by_direction_mₑ": {"in the ab plane": 0.83, "along c": 0.93}, "electron_density_of_states_mass_mₑ": 2.7, "effective_density_of_conduction_states_at_300_K_per_cm3": 1.1e+20, "conduction_bottom_at": "near k = (0.11, 0.12, 0.02)", "distance_to_the_next_conduction_band_eV": 0.53, "hole_mass_mₑ": 0.7, "hole_masses_by_direction_mₑ": {"in the ab plane": 0.47, "along c": "over 50"}, "hole_density_of_states_mass_mₑ": 3.3, "effective_density_of_valence_states_at_300_K_per_cm3": 1.5e+20, "valence_top_at": "near k = (0.34, 0.34, 0.14)", "distance_to_the_next_valence_band_eV": "over 3"}, "structure": {"cell": {"a": 3.389, "c": 19.378}, "sites": [["Zr", "3a", 0, 0, 0], ["Cl", "3a", 0, 0, 0.245], ["Cl", "3a", 0, 0, 0.4217]], "relaxed_in": "r²SCAN+rVV10", "starting_structure": "a measured one from the Crystallography Open Database"}, "ground_state": {"method": "r²SCAN+rVV10", "program": "dft", "energy_above_hull_meV_per_atom": 0, "magnetic_order": "none"}, "notes_on_the_results": {"notes": ["Holes, whose edge lies at a point near k = (0.34, 0.34, 0.14): 0.47 mₑ in the ab plane and 130 along c, with a harmonic mean of 0.70. Their density-of-states mass, with all bands and valleys, is 3.31 mₑ. At the edge's own wavevector, the next band lies 5.42 eV lower. Among the states within 0.1 eV of the edge, that vertical distance falls to about 5.27 eV.", "The remaining notes are on the crystal's structure and ground state.", "Learned potentials relaxed some other structures of this formula and put them higher, and DFT didn't calculate them, so one may still be lower.", "At its size, the gap in r²SCAN+rVV10 is typically 20 to 40% too narrow, by our tests, and can be under half the real one."]}, "run_times": {"this_property": ["r²SCAN+rVV10 single point with band energies, 6 runs (3 atoms, 196 k-points): from 4 s (bands at 2 k-points) to 9 s (bands at 320 k-points) on 4 vCPUs (AMD EPYC), summing to 47 s.", "BoltzTraP2, band interpolation and Boltzmann transport (3 atoms, 3 bands, 613 irreducible k-points): 10 s on 4 vCPUs (AMD EPYC).", "Together these used 3.8 vCPU-minutes."]}}